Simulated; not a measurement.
{"formula": "ZrMo2", "space_group": "Fd-3m", "property": "the elastic constants, and the bulk, shear and Young's moduli, in a hybrid", "method": {"name": "small strains in a hybrid, starting from the crystal as relaxed in B3LYP", "program": "dft", "run_in": "B3LYP", "in_general": "The crystal is strained slightly along each independent direction, in the hybrid that relaxed it and its own magnetic order. Each cell's atoms are relaxed on a coarse k-mesh, and r²SCAN's change of stress on a fine one corrects for that, except in a magnetic or correlated insulator, or where a strain nearly closes r²SCAN's gap. The moduli are Hill's means at 0 K. The DFT code relaxes the crystal and each strained cell's atoms, and gives the stresses. Our own scripts combine them and fit the constants."}, "caution": "Some of these results are doubtful; see the notes after them.", "structure": {"origin_choice": 2, "cell": {"a": 7.639}, "sites": [["Zr", "8a", 0.125, 0.125, 0.125], ["Mo", "16d", 0.5, 0.5, 0.5]], "relaxed_in": "B3LYP", "starting_structure": "a measured one from the Crystallography Open Database"}, "values": {"bulk_modulus_in_GPa": 194, "shear_modulus_in_GPa": 55, "Young's_modulus_in_GPa": 151}, "notes_on_the_results": {"notes": ["The DFT code strained the relaxed crystal in B3LYP. Its largest moment is 0.05 μB. Its stresses are corrected for a coarse k-mesh by runs of r²SCAN. r²SCAN has next to no gap there, so that correction is rough. With unscreened exchange a metal's shear constants may be further off.", "Elastic constants in GPa (atoms relaxed under strains of about 2%): C₁₁ = 252, C₁₂ = 164, C₄₄ = 64.6.", "A polycrystal, by Hill's mean: bulk modulus 194 GPa, shear modulus 55.2 GPa, Young's modulus 151 GPa, Poisson's ratio 0.37.", "With 216 k-points on the coarse mesh in place of 125, the bulk and shear moduli are 194 and 57.6 GPa, and single strains' stiffnesses move by up to 10%.", "Held at the hybrid's lattice and not its own, and with its atoms relaxed, r²SCAN gives a bulk modulus of 184 GPa and a shear modulus of 58.6 GPa."], "on_the_method": {"caveats": ["The DFT code strained the relaxed crystal in B3LYP. Its largest moment is 0.05 μB. Its stresses are corrected for a coarse k-mesh by runs of r²SCAN.", "r²SCAN has next to no gap there, so that correction is rough. With unscreened exchange a metal's shear constants may be further off.", "With 216 k-points on the coarse mesh in place of 125, the bulk and shear moduli are 194 and 57.6 GPa, and single strains' stiffnesses move by up to 10%."]}}, "run_times": {"this_calculation": ["r²SCAN relaxation in a fixed cell for the elastic constants, 6 runs (6 atoms, 13×13×13 k-mesh, spin-polarised): from 12 s (1 step) to 2.5 min (3 steps) on 16 vCPUs, summing to 8.7 min.", "B3LYP relaxation in a fixed cell for the elastic constants, 6 runs (6 atoms, 5×5×5 k-mesh, spin-polarised): from 23 s (1 step) to 3.6 min (3 steps) on 16 vCPUs, summing to 8.7 min.", "r²SCAN single point for the elastic constants, 6 runs (6 atoms): from 4 s (5×5×5 k-mesh) to 12 s (13×13×13 k-mesh) on 4 vCPUs (Intel Xeon), summing to 45 s.", "r²SCAN single point for the elastic constants, 2 runs (6 atoms, 13×13×13 k-mesh): 6 to 15 s each on 16 vCPUs.", "B3LYP single point for the elastic constants, 2 runs (6 atoms, 6×6×6 k-mesh): 51 to 68 s each on 16 vCPUs (Intel Xeon).", "Together these used 5.3 vCPU-hours."]}}